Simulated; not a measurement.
{"formula": "GdMnBr", "space_group": "P-3m1", "property": "magnetic ground state among collinear orders", "method": {"name": "r²SCAN+rVV10", "program": "dft", "known_error": "On oxides and halides that come out as metals without a U in our tests, it told rightly whether a magnet has a net moment or is an antiferromagnet in 25 of 44, and gave moments to 32 of 38 that have no magnetic order. Its competing phases and elements may have used any of our builds. Put on one zero, their energies agreed within 0.13 meV per atom in nine of ten, but about one magnetic run in fifty ended in another state."}, "notes": ["The moments are spins alone, and a site's is that within a sphere whose radius is about 0.4 of its atom's shortest bond.", "Plain r²SCAN's moments in the antiferromagnetic metals that we tested were about right where the measured ones are large, but 1 to 2 μB too high where those are about 2 μB or less. Plain r²SCAN also gives moments, small or large, to many metals that have no magnetic order.", "Without a U, r²SCAN+rVV10 can turn an insulating oxide or halide with moments into a metal.", "r²SCAN's large moments on Mn made several metals' volumes over 5% too large in our tests."], "caution": "Some of these results are doubtful; see the notes after them.", "values": {"magnetic_order": "antiferromagnetic", "kind_of_order_is_decided_in_this_method": true, "net_moment_μB_per_formula_unit": 0.0, "site_moments_μB": {"Gd": [7.19, -7.19], "Mn": [3.07, -3.07]}, "list_of_orders": [{"order": "the ground state's order (spins opposed in all of the Mn–Mn pairs at 2.30 Å, none of the Gd–Gd pairs at 6.82 Å and all of the Gd–Mn pairs at 3.12 Å)", "energy_meV_per_magnetic_atom": -448}, {"order": "spins opposed in all of the Mn–Mn pairs at 2.30 Å, all of the Gd–Gd pairs at 6.82 Å and all of the Gd–Mn pairs at 3.12 Å", "energy_meV_per_magnetic_atom": -448}, {"order": "spins opposed in all of the Mn–Mn pairs at 2.30 Å, all of the Gd–Gd pairs at 6.82 Å and none of the Gd–Mn pairs at 3.12 Å", "energy_meV_per_magnetic_atom": -369}, {"order": "Gd opposed to Mn (spins opposed in none of the Mn–Mn pairs at 2.30 Å, none of the Gd–Gd pairs at 6.82 Å and all of the Gd–Mn pairs at 3.12 Å)", "energy_meV_per_magnetic_atom": -167}, {"order": "parallel spins", "energy_meV_per_magnetic_atom": 0}]}, "structure": {"cell": {"a": 3.97, "c": 11.301}, "sites": [["Gd", "2c", 0, 0, 0.1982], ["Mn", "2d", "1/3", "2/3", 0.0106], ["Br", "2d", "1/3", "2/3", 0.6377]], "relaxed_in": "r²SCAN+rVV10", "starting_structure": "a calculated one from the Alexandria database"}, "ground_state": {"method": "r²SCAN+rVV10", "program": "dft", "energy_above_hull_meV_per_atom": 52}, "notes_on_the_results": {"notes": ["By their coarse meshes of k-points, the list's energies can be several meV off.", "Mn spins are opposed in all of the Mn–Mn pairs at 2.30 Å. Gd spins are parallel out to 3.97 Å, and opposed in all of the Gd–Gd pairs at 4.48 Å and in all at 5.99 Å.", "This is the lowest state found from 29 collinear starts. The list's distances and energies, per Gd or Mn atom, are from rougher runs with fewer k-points, on one structure close to the final one. With the two compared states relaxed and with the full k-points, this state lies 206 meV per Gd or Mn atom below the state that parallel spins led to. Some spins of a parallel start turned over by themselves, so there is no relaxed parallel state to compare with. The list leaves out further states, from −243 up."]}}